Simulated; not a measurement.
{"step": "Si–H + HF → Si–F + H₂", "site": "a dangling bond on Si, backed by two O and one Si", "place": "1.4 Å into the amorphous SiO₂ from interface 1, Si(110) under SiO₂", "stack": "SiO₂ on Si(110)", "series": ["a molecule that takes the H off one passivated site (at H123, a dangling bond on Si, backed by two O and one Si) in a stack of SiO₂ on Si(110), by the molecule", "the step X–H + HF → X–F + H₂ (X is the site's own atom), at the dangling bonds in a stack of SiO₂ on Si(110)", "X–H + HF → X–F + H₂ (X is the site's own atom), at the dangling bond that H123 leaves in a stack of SiO₂ on Si(110), and in stacks of the same bonding, by the channel's share of Ge"], "model": "The clean cell has 231 atoms and is 10.9 × 11.5 Å in the plane. It repeats 19 Å of Si and 12 Å of amorphous SiO₂, with no vacuum. In the plane the Si has r²SCAN's lattice constant (a = 5.444 Å). The film is one small, fully bonded network of about 2.3 g/cm³, which stands in for the glass. The channel's atoms with one, two and three bonds to O number 10, 1 and 0 at interface 1, and 10, 0 and 0 at interface 2. The cell is one of 48 networks that were annealed by switching bonds under a model of springs, with six H atoms on chosen sorts of site. The learned potential PET-MAD relaxed the lowest, and r²SCAN chose among eight for a low energy, a clean gap, a small field in the channel and a usual density. The cell was aged until 47 anneals and pushes with PET-MAD proposed nothing that r²SCAN put 0.01 eV lower. r²SCAN then relaxed its atoms and its period. A real interface has many local structures, and this is only one.", "method": "Plane-wave PAW DFT in our DFT code, with waves that fade out about a cutoff of 510 eV and end at 561, the one k-point (¼, ¼, ¼) and 0.01 eV of Gaussian smearing. A model of springs sketched routes for this step, with its possible partners and the sides from which they meet. A learned potential followed those, and proposed 2 routes. The meta-GGA r²SCAN took a single point at each one's top, and relaxed the ends of each, with all atoms free in a fixed lattice. It ran a climbing-image nudged elastic band of five inner images on 1 of them. The screened hybrid HSE06 then relaxed that route's ends and band again. The values in the double range-separated hybrid HISS are single points on HSE06's structures. The values in r²SCAN+rVV10 and the GGA RPBE are single points on r²SCAN's structures. The periodic images of each stage's fitted dipole are removed by this study's own model of layered dielectrics. Every functional's start, top and end were solved with a search for lower electronic states. This is one step at one site of one model, and another mechanism can be lower. The energies have no vibrations, tunnelling or temperature.", "known_errors": "Against 10 measured activation energies of H₂'s reaction with dangling bonds and of the H's loss, with zero-point terms, HSE06 was 0.35 eV off on average (16% of their size). That missed our marks, but beat predicting no change between like cases. The others' mean misses were: HISS 0.36 eV (17%), r²SCAN 0.39 eV (18%). At the Si and Ge of a channel, its barriers counted from H₂ in the gas were on average 0.33 eV too low (21%), and its energies to free an H atom 0.48 eV too high (18%). Some of the measured barriers count from H₂ dissolved in the oxide, which could move that first error by 0.1 eV (6%) either way. Those are all in Si, SiGe, SiC or SiO₂, and no other material's, passivant's or step's energy was checked. In 162 cases drawn at random, a wider search from another seed found a top over 0.1 eV lower in r²SCAN for 11, by up to 1.05 eV (65% of its barrier). In 124 cases, VASP's r²SCAN barrier on the same structures differed by 0.01 eV on average (0.9%). A site alone was relaxed once from the clean stack's structure, with no search for lower forms. ", "notes": ["In r²SCAN another route's end, with the products placed otherwise, lies 0.50 eV under this one's, so the barrier from there is that much higher."], "conventions": "The reaction energy is the end's less the start's. Each is this route's own local minimum, with the reactants or the products side by side, and their lowest form can lie well under it. Atoms keep their numbers in the clean stack, but for added ones and the site's own H, which follow those, and z runs across the layers. Each near atom is given in one periodic image, so a bond may cross the cell's edge. An IAO charge is an atom's charge in our DFT code's intrinsic atomic orbitals.", "bonds_in_HSE06": {"broken": ["Si122–H232", "F233–H234"], "formed": ["Si122–F233", "H232–H234"]}, "barrier_eV": {"HSE06": 1.55, "HISS": 1.66, "r²SCAN": 1.45, "r²SCAN+rVV10": 1.45, "RPBE": 1.48}, "reverse_barrier_eV": {"HSE06": 2.06, "HISS": 2.25, "r²SCAN": 2.06, "r²SCAN+rVV10": 2.06, "RPBE": 1.81}, "reaction_energy_eV": {"HSE06": -0.5, "HISS": -0.59, "r²SCAN": -0.61, "r²SCAN+rVV10": -0.61, "RPBE": -0.33}, "eV over the neutral passivated site alone and HF in the gas": {"start": {"HSE06": -0.21, "HISS": -0.26, "r²SCAN": -0.38, "r²SCAN+rVV10": -0.53, "RPBE": 0.09}, "top": {"HSE06": 1.34, "HISS": 1.4, "r²SCAN": 1.07, "r²SCAN+rVV10": 0.92, "RPBE": 1.57}, "end": {"HSE06": -0.72, "HISS": -0.85, "r²SCAN": -0.99, "r²SCAN+rVV10": -1.14, "RPBE": -0.24}}, "eV over the neutral passivated site alone and H₂ in the gas": {"start": {"HSE06": 1.09, "HISS": 1.11, "r²SCAN": 1.15, "r²SCAN+rVV10": 1.06, "RPBE": 1.27}, "top": {"HSE06": 2.64, "HISS": 2.77, "r²SCAN": 2.6, "r²SCAN+rVV10": 2.5, "RPBE": 2.76}, "end": {"HSE06": 0.59, "HISS": 0.52, "r²SCAN": 0.54, "r²SCAN+rVV10": 0.44, "RPBE": 0.95}}, "reaction_energy_between_the_separated_parts_eV": {"HSE06": -1.3, "HISS": -1.37, "r²SCAN": -1.53, "r²SCAN+rVV10": -1.58, "RPBE": -1.18}, "agreement_of_the_functionals": {"spread_of_the_barrier": "0.21 eV, or 14% of HSE06's barrier", "all_give_the_reaction_energy_one_sign": true}, "paths": {"HSE06": {"distance_along_it_angstrom": [0.0, 1.16, 2.24, 3.39, 4.74, 6.16, 7.56], "uncorrected_energy_eV": [0.0, 0.26, 0.43, 1.55, 0.16, -0.4, -0.5], "lengths_angstrom": {"Si122–H232": [1.47, 1.48, 1.5, 1.67, 2.54, 3.09, 3.23], "Si122–F233": [2.99, 2.98, 2.83, 1.95, 1.61, 1.59, 1.58], "H232–H234": [2.6, 2.04, 1.56, 0.96, 0.74, 0.74, 0.74], "F233–H234": [0.94, 0.93, 0.94, 1.21, 1.92, 2.05, 2.28]}}, "r²SCAN": {"distance_along_it_angstrom": [0.0, 1.1, 2.03, 3.33, 4.73, 6.22, 7.48], "uncorrected_energy_eV": [0.0, 0.27, 0.38, 1.45, 0.03, -0.54, -0.61], "lengths_angstrom": {"Si122–H232": [1.48, 1.48, 1.49, 1.67, 2.56, 3.05, 3.21], "Si122–F233": [2.94, 2.96, 2.84, 1.98, 1.62, 1.59, 1.59], "H232–H234": [2.59, 2.05, 1.73, 0.96, 0.74, 0.74, 0.74], "F233–H234": [0.94, 0.93, 0.93, 1.22, 1.94, 2.15, 2.26]}}}, "hydrogen's_vibrations_in_r²SCAN": {"moving_atoms_with_all_others_held": ["H232", "H234"], "harmonic_modes_per_cm": {"start": [587, 677, 784, 848, 2216, 3526], "top": ["765i", 382, 1085, 1127, 1771, 2072], "end": [312, 354, 522, 594, 635, 4453]}, "zero_point_energy_to_add_eV": {"barrier": {"H": -0.136, "D": -0.097}, "reverse_barrier": {"H": -0.027, "D": -0.019}, "reaction_energy": {"H": -0.11, "D": -0.078}}}, "rates": {"about": "Estimates as (kT/h) exp(−barrier/kT), with any zero-point term above, and with no entropy or tunnelling. They are for atoms that already lie as at that end, so the supply of a reactant isn't in them. A barrier under 0.15 eV has none, nor has a path with no top between its ends, or an end that is held or that lies over a dip. The isotope ratio is from the harmonic partition functions of the modes above. An error of 0.1 eV is a factor of 18 at 125 °C, and of 6 at 400 °C.", "forward at 125 °C": {"log10_per_second": {"HSE06": -5.0, "HISS": -6.4, "r²SCAN": -3.7, "r²SCAN+rVV10": -3.7, "RPBE": -4.1}, "spread_in_decades": 2.7, "rate_over_that_with_D_for_every_moving_H": 3.6}, "forward at 400 °C": {"log10_per_second": {"HSE06": 2.6, "HISS": 1.7, "r²SCAN": 3.3, "r²SCAN+rVV10": 3.3, "RPBE": 3.1}, "spread_in_decades": 1.6, "rate_over_that_with_D_for_every_moving_H": 2.4}, "reverse at 125 °C": {"log10_per_second": {"HSE06": -12.8, "HISS": -15.2, "r²SCAN": -12.8, "r²SCAN+rVV10": -12.8, "RPBE": -9.7}, "spread_in_decades": 5.5, "rate_over_that_with_D_for_every_moving_H": 2.1}, "reverse at 400 °C": {"log10_per_second": {"HSE06": -2.1, "HISS": -3.5, "r²SCAN": -2.1, "r²SCAN+rVV10": -2.1, "RPBE": -0.2}, "spread_in_decades": 3.3, "rate_over_that_with_D_for_every_moving_H": 2.0}}, "electrons_in_HSE06": {"gap of Si, eV": 1.13, "start": {"iao_charges": {"H232": -0.16, "F233": -0.49, "H234": 0.47, "Si122": 1.2}}, "top": {"iao_charges": {"H232": -0.12, "F233": -0.53, "H234": 0.3, "Si122": 1.41}}, "end": {"iao_charges": {"H232": 0.02, "F233": -0.54, "H234": -0.02, "Si122": 1.56}}}, "ends_in_HSE06": {"start": [{"atom": "H232", "bonds_angstrom": {"Si122": 1.474}}, {"atom": "F233", "bonds_angstrom": {"H234": 0.938}}, {"atom": "H234", "bonds_angstrom": {"F233": 0.938}}, {"atom": "Si122", "bonds_angstrom": {"H232": 1.474, "O228": 1.617, "O189": 1.627, "Si113": 2.331}, "bond_angles_degrees": [103.3, 107.1, 107.9, 111.0, 112.4, 114.4]}], "end": [{"atom": "H232", "bonds_angstrom": {"H234": 0.74}}, {"atom": "F233", "bonds_angstrom": {"Si122": 1.585}}, {"atom": "H234", "bonds_angstrom": {"H232": 0.74}}, {"atom": "Si122", "bonds_angstrom": {"F233": 1.585, "O228": 1.601, "O189": 1.613, "Si113": 2.342}, "bond_angles_degrees": [103.5, 105.6, 109.3, 111.6, 112.9, 113.4]}]}, "near_atoms_in_HSE06_angstrom": {"start": {"H234": [0.73, -1.23, 1.52], "H232": [-0.17, -0.2, -0.69], "F233": [1.38, -0.55, 1.63], "Si122": [1.16, -0.21, -1.32], "O202": [-0.82, -1.96, 1.27], "O163": [-1.61, 0.73, 1.89], "O189": [1.89, -1.6, -0.88], "O228": [1.94, 1.13, -0.87], "Si130": [-1.95, -0.86, 1.74], "H129": [1.41, 1.01, 2.62], "O175": [-3.03, -0.95, 0.52], "O193": [-1.47, 1.97, -2.23], "Si113": [0.66, -0.17, -3.6], "O207": [-3.33, 1.55, -0.48], "O205": [-1.41, -2.62, -2.48], "O128": [1.68, 1.81, 3.08], "Si142": [-3.9, 0.04, -0.45], "Si155": [-2.58, 2.7, -1.33], "Si159": [-1.3, -3.53, 1.15], "Si154": [2.64, 2.53, -1.23], "Si118": [-0.59, 1.83, -3.63], "O224": [-2.2, -1.3, 3.29], "Si157": [2.78, -2.84, -1.39], "Si117": [-0.5, -2.2, -3.8], "O176": [-3.94, -0.48, -1.98], "O225": [0.26, -1.03, 4.39], "O183": [-0.08, -4.41, 1.69], "O160": [4.12, 1.19, 2.19], "Si137": [-2.04, -3.98, -1.89], "O178": [2.88, -1.21, 4.11], "Si116": [-4.74, -0.2, -3.41]}, "top, those over 0.1 Å from the start": {"H234": [0.0, 0.0, 0.0], "H232": [-0.34, -0.14, -0.89], "F233": [0.98, 0.09, 0.71], "Si122": [1.3, -0.19, -1.2], "O202": [-0.9, -2.0, 1.21], "O228": [2.11, 1.18, -1.16], "H129": [1.35, 1.15, 2.38], "Si113": [0.66, -0.2, -3.49], "O128": [1.65, 1.7, 3.11], "Si154": [2.73, 2.65, -1.3]}, "end, those over 0.1 Å from the start": {"H234": [-1.62, -0.05, -1.89], "H232": [-1.79, -0.77, -1.9], "F233": [0.06, 0.06, -0.36], "Si122": [1.32, -0.18, -1.3], "O202": [-0.9, -2.0, 1.2], "O228": [2.27, 1.07, -0.97], "H129": [1.22, 1.07, 3.09], "O193": [-1.46, 2.1, -2.26], "O205": [-1.4, -2.74, -2.5], "O128": [1.62, 1.94, 3.12], "Si154": [2.76, 2.57, -1.26], "O176": [-4.14, -0.5, -1.93], "O160": [4.04, 1.16, 2.26], "Si137": [-2.05, -4.09, -1.88]}}, "run_times": ["r²SCAN relaxation in our DFT code (231 atoms): 48 s on 16 vCPUs (AMD EPYC).", "r²SCAN single point with a search for lower states in our DFT code, 5 runs (231 to 233 atoms): 91 to 401 s each on 16 vCPUs (AMD EPYC, Intel Xeon).", "sketches of the reaction's routes from a model of springs: 5 s on 2 vCPUs (Intel Xeon).", "searches for saddles and their ends with a learned potential, and not DFT (233 atoms): 94 s on one shared H100.", "r²SCAN single point in our DFT code, 2 runs (233 atoms): 41 to 46 s each on 16 vCPUs (AMD EPYC).", "r²SCAN relaxation of a reaction's end in our DFT code, 5 runs (231 to 233 atoms): 104 to 161 s each on 16 vCPUs (AMD EPYC 9755, Intel Xeon, Intel Xeon 6975P-C, Intel Xeon Platinum 8488C).", "r²SCAN elastic band in our DFT code (233 atoms): 2,067 s on 16 vCPUs (AMD EPYC 9755).", "HSE06 relaxation in our DFT code (231 atoms): 241 s on 16 vCPUs (AMD EPYC).", "HSE06 single point with a search for lower states in our DFT code, 5 runs (231 to 233 atoms): 30 to 38 s each on one H100.", "HSE06 relaxation of a reaction's end in our DFT code, 3 runs (231 to 233 atoms): 287 to 402 s each on 16 vCPUs (Intel Xeon, Intel Xeon 6975P-C).", "HSE06 elastic band in our DFT code (233 atoms): 3,647 s on 32 vCPUs (Intel Xeon).", "HISS single point with a search for lower states in our DFT code, 5 runs (231 to 233 atoms): 45 to 59 s each on one H100.", "RPBE single point with a search for lower states in our DFT code, 5 runs (231 to 233 atoms): 56 to 160 s each on 16 vCPUs (AMD EPYC, AMD EPYC 9755, Intel Xeon).", "r²SCAN+rVV10 single point with a search for lower states in our DFT code, 5 runs (231 to 233 atoms): 77 to 220 s each on 16 vCPUs (AMD EPYC, AMD EPYC 9755, Intel Xeon).", "r²SCAN displacements of hydrogen in our DFT code, 3 runs (233 atoms): 337 to 607 s each on 16 vCPUs (Intel Xeon)."]}